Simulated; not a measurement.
{"formula": "V7Ru", "space_group": "Im-3m", "property": "Bader charges", "method": {"name": "r²SCAN, with Bader's analysis of the density", "program": "our DFT code", "known_error": "In our tests on over 100 crystals, our DFT code's and VASP's mean charges of an element differed by 0.01 e in the median, and by about 0.3 e at most, in perchlorates, where our DFT code's match a calculation with all the electrons."}, "notes": ["Sites are numbered by element in the order of the structure's list, and are given only where an element's atoms differ by 0.05 e or more.", "A Bader charge is not an oxidation state: in a salt it's usually smaller, and in an alloy it also counts how the atoms share the space.", "Our own script averages the atoms' charges, and gives any maximum of the density on a bond between two like atoms of a non-metal or metalloid to those atoms.", "Electrons between the atoms, as in an electride, count as an atom's unless the density has a maximum there."], "caution": "The crystal's structure or ground state is in some doubt; see the notes after the results.", "structure": {"cell": {"a": 5.952}, "sites": [["V", "6b", 0, 0.5, 0.5], ["V", "8c", 0.25, 0.25, 0.25], ["Ru", "2a", 0, 0, 0]], "relaxed_in": "r²SCAN", "starting_structure": "a calculated one, made by putting other elements into a structure from the Materials Project or the Crystallography Open Database and relaxing it with the learned potential PET-OMat"}, "values": {"mean_charges_e": {"V": 0.27, "Ru": -1.88}, "charges_of_unlike_sites_e": {"V1": 0.17, "V2": 0.34}, "mean_basin_volumes_Å3": {"V": 12.2, "Ru": 20.2}}, "ground_state": {"method": "r²SCAN", "program": "our DFT code", "energy_above_hull_meV_per_atom": 15, "magnetic_order": "ferromagnetic", "kind_of_order_is_decided_in_this_method": false}, "notes_on_the_results": {"notes": ["The remaining notes are on the crystal's structure and ground state.", "The crystal lies 15 meV per atom above another structure of this formula, one from Alexandria in space group I4/mmm.", "The magnetic order is undecided, since the lowest states are too close to rank with confidence. DFT often gives a metal weak moments that the real one lacks, so this one's may not be real."]}, "run_times": {"this_property": ["Our DFT code, r²SCAN single point with Bader charges (8 atoms, 10×10×10 k-mesh, spin-polarised): 29 s on 4 vCPUs (AMD EPYC)."]}}